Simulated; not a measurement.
{"formula": "ZnInAlO4", "space_group": "Cmcm", "property": "pair of antisites", "of": {"defect": "Al and Zn on each other's sites", "charge": 0}, "method": {"name": "r²SCAN supercell, relaxed in a fixed cell", "program": "dft", "known_error": "It wasn't checked against measurement; in our tests larger cells changed it by up to 0.52 eV, and may change it by more where the two atoms aren't neighbours or leave their sites."}, "notes": ["Two nearby atoms of unlike elements, from among Al, In and Zn, were exchanged in a supercell of 112 atoms that repeats every 11.5 Å, and all atoms were relaxed in the fixed cell.", "Only the neutral defect was calculated, though in a crystal with a gap a charged one may cost less.", "The remaining notes are on the crystal's structure and ground state.", "The gap of an oxide of Zn, Cd, In or tetravalent Sn in r²SCAN is often half the real one."], "values": {"energy_to_exchange_two_nearby_atoms_eV": 0.79}, "structure": {"cell": {"a": 5.771, "b": 8.797, "c": 6.348}, "sites": [["Zn", "4c", 0, 0.3353, 0.25], ["In", "4a", 0, 0, 0], ["Al", "4c", 0, 0.6494, 0.25], ["O", "8f", 0, 0.2409, 0.5213], ["O", "8g", 0.2355, 0.5143, 0.25]], "relaxed_in": "r²SCAN", "starting_structure": "a calculated one from the Alexandria database"}, "ground_state": {"method": "r²SCAN", "program": "dft", "energy_above_hull_meV_per_atom": 92, "magnetic_order": "none"}, "notes_on_the_results": {"notes": ["The cheapest pair is Al–Zn (2.76 Å), whose exchange takes 0.79 eV.", "The mean distance to the atoms that were nearest to each site goes from 1.77 to 1.96 Å with Zn on Al's site (4 O, which end at 1.85 to 2.06 Å) and from 2.00 to 1.80 Å with Al on Zn's site (4 O).", "The crystal's gap in r²SCAN is 2.22 eV, and the swap leaves no level deep in it, and no free electrons or holes. Its filled levels lie up to about 0.2 eV above the valence band.", "A learned potential (PET-OMat) gave DFT its first guesses, and found no other low minimum by pushing the atoms around this pair, leaving aside any in which it goes back. Also relaxed: Al–Zn (3.18 Å), 0.06 eV higher; In–Zn (3.35 Å), 0.33 eV higher; In–Zn (3.60 Å), 0.38 eV higher; Al–In (3.47 Å), 0.64 eV higher; Al–In (3.55 Å), 0.74 eV higher."]}, "run_times": {"this_property": ["The learned potential PET-OMat, relaxations of a supercell with an antisite pair (112 atoms, 6 defect positions): 79 s on 16 vCPUs (AMD EPYC).", "r²SCAN relaxation in a fixed cell, 7 runs (112 atoms, 8 k-points): from 27 s to 2.0 min (both of those: 4 steps) on 16 vCPUs, summing to 5.6 min.", "r²SCAN single point, 2 runs (112 atoms, 8 k-points, spin-polarised): 4 s each on one H100 GPU.", "r²SCAN single point, 11 runs (112 atoms): from 37 s (16 k-points) to 92 s (8 k-points, spin-polarised) on 16 vCPUs, summing to 10 min.", "r²SCAN single point, 3 runs: from 10 s (14 atoms, 128 k-points) to 2.0 min (112 atoms, 16 k-points) on 4 vCPUs, summing to 2.3 min.", "Together these used 4.8 vCPU-hours and 9 s of an H100.", "Its runs, timed or not, include those on the perfect crystal."]}}